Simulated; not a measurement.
{"formula": "VWMo2", "space_group": "Fm-3m", "property": "surface energy and work function", "of": {"face": "(1 1 0)", "termination": "VWMo2, with VWMo2 at 2.20 Å beneath it as cut"}, "method": {"name": "r²SCAN on a slab", "program": "dft", "known_error": "In our r²SCAN tests, work functions were 0.2 eV too low on average and up to 0.7 (37 faces of 16 crystals), and five elements' mean surface energies within 21% of measurement; compounds' are untested."}, "notes": ["The surface stress is rough: in our test on one face of a metal, it went from 0.8 to 1.9 N/m with the mesh and the thickness.", "The cut breaks 14.6 Mo–Mo (3.11 Å), 14.6 V–Mo (2.70 Å), 14.6 V–W (3.11 Å) and 14.6 W–Mo (2.70 Å) bonds per nm², for the two new faces together.", "The slab is bare and stoichiometric. A learned potential (PET-OMat) chose its cut and starting positions, from which r²SCAN relaxed it. A reconstruction may have been missed, and no other thickness was tried.", "The values leave out spin–orbit coupling."], "values": {"surface_energy_J_per_m2": 3.17, "work_function_eV": 4.65, "tensile_surface_stress_averaged_over_directions_N_per_m": 3.7, "outer_atoms_move_out_from_slab_middle_A": {"V": -0.12, "W": -0.1, "Mo": -0.03}}, "structure": {"cell": {"a": 6.227}, "sites": [["V", "4a", 0, 0, 0], ["W", "4b", 0.5, 0.5, 0.5], ["Mo", "8c", 0.25, 0.25, 0.25]], "relaxed_in": "r²SCAN", "starting_structure": "a calculated one from the Open Quantum Materials Database", "slab": {"atoms": 28, "thickness_A": 15.4, "surface_cell": {"a": 4.4, "b": 6.23, "gamma": 90.0}}}, "ground_state": {"method": "r²SCAN", "program": "dft", "energy_above_hull_meV_per_atom": 0, "magnetic_order": "none"}, "run_times": {"this_property": ["The learned potential PET-OMat, first guess at the structure, which DFT may not use (4 atoms): 9 s on 4 vCPUs (AMD EPYC).", "The learned potential PET-OMat, screening and relaxations of candidate slabs, 3 runs (at most 112 atoms): from 22 s (1 face) to 56 s (8 faces) on 16 vCPUs, summing to 1.8 min.", "r²SCAN relaxation in a fixed cell, 5 runs (cell with vacuum): from 31 s (20 atoms, 81 k-points, 4 steps) to 94 s (40 atoms, 45 k-points, 8 steps) on 16 vCPUs (Intel Xeon), summing to 4.5 min.", "r²SCAN single point, 6 runs: from 37 s (8 atoms, 1,911 k-points) to 2.1 min (40 atoms, 91 k-points, cell with vacuum) on 16 vCPUs, summing to 5.9 min.", "r²SCAN single point, 4 runs: from 42 s (4 atoms, 3,211 k-points) to 81 s (4 atoms, 3,510 k-points) on 4 vCPUs (Intel Xeon), summing to 4.0 min.", "Together these used 3.5 vCPU-hours.", "These runs were for 5 cuts of its faces together."]}}